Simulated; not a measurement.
{"formula": "AlTaO4", "space_group": "C2/m", "property": "point defect", "of": {"defect": "Ta on Al's site"}, "method": {"name": "HSE06 supercell at one k-point, with the atoms held where r²SCAN left them after a search in PBEsol, and corrected for its size", "program": "VASP 6.6.1, with our DFT code for the band gap and the permittivities, and pydefect 0.10.1 for the correction", "known_error": "This sort of defect wasn't checked systematically, but donors' levels deeper than 0.1 eV were 0.3 eV from measured ones on average, and anion vacancies' 0.5 eV."}, "notes": ["Charges from +2 to −2 were calculated, in a supercell of 96 atoms whose images lie 9.9 Å apart. There, at one mean-value k-point, away from Γ, VASP relaxed 17 defect structures with PBEsol, and then, with r²SCAN, the best at each charge that the defect held. A relaxation stops, often at its first step in the second functional, once it is predicted to gain under 4 meV more in the first or 8 meV in the second, and that gain is counted. One that runs out of steps may have up to 50 meV left. The size correction (after Kumagai and Oba) uses a static permittivity of 9.0 to 13.3 by axis.", "Where Ta has a partly filled d or f shell, its levels are less sure, since its structures and spins are r²SCAN's, and a hybrid too can misplace such a shell.", "Only the nearest neighbours are listed, so longer bonds may be left out.", "In such a compound of Ta, HSE06's gap may be too wide as well as too narrow, and the levels' depths err with it.", "The remaining notes are on the crystal's structure and ground state.", "A real form can lie above another if it is made at high pressure or temperature. DFT can also misrank two forms, as r²SCAN puts rutile above anatase, and hcp Co above bcc.", "In a wide-gap oxide of Ti, V, Nb, Ta, Mo or W, the gap in r²SCAN is typically 0 to 15% below the measured edge of absorption, by our tests."], "caution": "Some of these results are doubtful; see the notes after them.", "values": {"host_band_gap_eV": 5.74, "stable_charges": [2, 1, 0, -1], "transition_levels": [{"charges": "+2/+1", "above_valence_band_eV": 4.29, "below_conduction_band_eV": 1.46}, {"charges": "+1/0", "above_valence_band_eV": 4.67, "below_conduction_band_eV": 1.07}, {"charges": "0/-1", "above_valence_band_eV": 5.2, "below_conduction_band_eV": 0.54}]}, "structure": {"cell": {"a": 12.131, "b": 3.779, "c": 6.457, "beta": 107.69}, "sites": [["Al", "4i", 0.2009, 0, 0.3208], ["Ta", "4i", 0.1057, 0, 0.7334], ["O", "4i", 0.0576, 0, 0.3646], ["O", "4i", 0.1413, 0, 0.026], ["O", "4i", 0.2623, 0, 0.642], ["O", "4i", 0.3585, 0, 0.2974]], "relaxed_in": "r²SCAN", "starting_structure": "a measured one from the Crystallography Open Database"}, "ground_state": {"method": "r²SCAN", "program": "our DFT code", "energy_above_hull_meV_per_atom": 7, "magnetic_order": "none"}, "notes_on_the_results": {"notes": ["VASP then ran HSE06 on five of the defect's structures and on the perfect cell, with the atoms held. Those are the states that were stable in r²SCAN or might become so, and the hybrid hasn't tested any other charge. The valence-band top is the perfect cell's highest level, moved by r²SCAN's step from its k-point to the true top, and the gap of 5.7 eV is HSE06's by our DFT code. These values leave out spin–orbit coupling, which hardly changes the ground state's gap.", "As the Fermi level rises through the gap, the defect's charge goes from +2 to +1, then 0, then −1. (+2/+1) lies 4.29 eV above the valence-band top and 1.46 eV below the conduction-band bottom. (+1/0) lies 4.67 eV above the valence-band top and 1.07 eV below the conduction-band bottom. (0/−1) lies 5.20 eV above the valence-band top and 0.54 eV below the conduction-band bottom.", "Counting from the valence-band top, the study from r²SCAN's energies, in the same gap, has (+2/+1) at 4.30 eV; (+1/0) at 4.66 eV; (0/−1) at 5.12 eV.", "At a charge of +2, it has 6 O at 1.85 to 2.11 Å, where Al had 6 O at 1.82 to 1.98 Å. At a charge of +1, with one unpaired electron and 64% of the atoms' spin on one Ta, it has 6 O at 1.87 to 2.14 Å, where Al had 6 O at 1.82 to 1.98 Å. At a charge of 0, it has 6 O at 1.87 to 2.14 Å, where Al had 6 O at 1.82 to 1.98 Å, and lies 0.3 Å off the site. At a charge of −1, with one unpaired electron and 70% of the atoms' spin on two Ta, it has 6 O at 1.85 to 2.15 Å, where Al had 6 O at 1.82 to 1.98 Å, and lies 0.3 Å off the site.", "At a charge of −1, HSE06 leaves a force of 0.9 eV/Å, net of any in the perfect cell, on an atom, so that state might gain up to some tenths of an eV by relaxing.", "The remaining notes are on the crystal's structure and ground state.", "The crystal lies 7 meV per atom above another structure of this formula, a measured one (COD 9004254) in space group Pbcn."]}, "run_times": {"this_property": ["Our DFT code, r²SCAN single point (12 atoms, 72 k-points): 5 s on 4 vCPUs (Intel Xeon Platinum 8375C).", "Our DFT code, HSE06 single point with band energies (12 atoms, 36 k-points, bands at 7 k-points): 35 s on 16 vCPUs (AMD EPYC).", "Our DFT code, r²SCAN single point with band energies (12 atoms, 128 k-points, bands at 4 k-points): 8 s on 4 vCPUs (AMD EPYC).", "Our DFT code, r²SCAN DFPT Γ-point phonons, permittivity and Born charges with their ground state (12 atoms, 72 k-points, further k-points of its own for the field's response): 15 s on 16 vCPUs (AMD EPYC).", "pydefect, finite-size charge corrections, 20 runs: 2 to 4 s each on 4 vCPUs (AMD EPYC), summing to 59 s.", "Its runs, timed or not, include those on the perfect crystal, and the semilocal search for the defect's structures."]}}